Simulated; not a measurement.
{"formula": "AlSb2Se2Cl4", "space_group": "P-1", "property": "Mössbauer parameters", "of": {"nucleus": "121Sb"}, "method": {"name": "r²SCAN+rVV10", "program": "dft", "known_error": "In our tests its isomer shifts missed 16 measured ones by 0.5 mm/s on average, and its quadrupole couplings missed 83 measured ones of various elements, three of them Sb's, by 10% in the median."}, "notes": ["The parameters are for atoms at rest. Velocities are for the γ ray of 37.13 keV. The coupling is eQVzz, for the ground level's tabulated quadrupole moment Q of −543 mb (Stone, IAEA, INDC(NDS)-0833, 2021). A site's number counts its element's sites in the structure's order.", "The isomer shift is against InSb, from the density at the nucleus by a straight line that is fitted to the measured shifts of 16 sites. In our tests that line put InSb itself at +0.47 mm/s, and not at zero. How well it ranks similar crystals hasn't been tested.", "Spin–orbit coupling is left out, which can move the gradients at and beside Sb. In our tests it moved some heavy elements' by next to nothing, and Bi's in Bi₂Se₃ by over half.", "The remaining notes are on the crystal's structure and ground state.", "The gap in r²SCAN+rVV10 is typically 20 to 30% too narrow, by our tests."], "values": {"sites": {"Sb1": {"isomer_shift_mm_per_s": -6.28, "quadrupole_coupling_mm_per_s": 8.22, "Vzz_1e21_V_per_m2": -18.7, "asymmetry": 0.4, "Vzz_axis": "at 40° to its shortest bond (to Se)"}, "Sb2": {"isomer_shift_mm_per_s": -5.1, "quadrupole_coupling_mm_per_s": 17.02, "Vzz_1e21_V_per_m2": -38.8, "asymmetry": 0.47, "Vzz_axis": "at 77° to its shortest bond (to Se)"}, "Sb3": {"isomer_shift_mm_per_s": -5.01, "quadrupole_coupling_mm_per_s": 16.22, "Vzz_1e21_V_per_m2": -37.0, "asymmetry": 0.5, "Vzz_axis": "at 76° to its shortest bond (to Se)"}, "Sb4": {"isomer_shift_mm_per_s": -6.01, "quadrupole_coupling_mm_per_s": 8.73, "Vzz_1e21_V_per_m2": -19.9, "asymmetry": 0.07, "Vzz_axis": "at 45° to its shortest bond (to Se)"}}, "mean_isomer_shift_mm_per_s": -5.6}, "structure": {"cell": {"a": 9.108, "b": 11.259, "c": 11.51, "alpha": 68.23, "beta": 78.08, "gamma": 73.24}, "sites": [["Al", "2i", 0.1018, 0.1811, 0.4766], ["Al", "2i", 0.1848, 0.6806, 0.9515], ["Sb", "2i", 0.2895, 0.5609, 0.493], ["Sb", "2i", 0.34, 0.9839, 0.932], ["Sb", "2i", 0.4285, 0.1457, 0.6733], ["Sb", "2i", 0.4315, 0.3723, 0.8394], ["Se", "2i", 0.2288, 0.3482, 0.7214], ["Se", "2i", 0.3518, 0.7844, 0.262], ["Se", "2i", 0.3716, 0.1476, 0.0394], ["Se", "2i", 0.4894, 0.6006, 0.6008], ["Cl", "2i", 0.0095, 0.8376, 0.991], ["Cl", "2i", 0.1151, 0.8262, 0.5619], ["Cl", "2i", 0.1059, 0.3852, 0.4251], ["Cl", "2i", 0.1078, 0.0934, 0.6777], ["Cl", "2i", 0.1044, 0.5806, 0.86], ["Cl", "2i", 0.2736, 0.5416, 0.1223], ["Cl", "2i", 0.3007, 0.0961, 0.3739], ["Cl", "2i", 0.3746, 0.7599, 0.8294]], "relaxed_in": "r²SCAN+rVV10", "starting_structure": "a calculated one from the Materials Project"}, "ground_state": {"method": "r²SCAN+rVV10", "program": "dft", "energy_above_hull_meV_per_atom": 0, "magnetic_order": "none"}, "notes_on_the_results": {"notes": ["By Löwdin's projections, Sb2's valence shell holds 1.87 s and 2.62 p electrons, of which the p orbital along the axis of Vzz holds 1.13 electrons, and the two across it 0.75 each on average; Sb3's valence shell holds 1.86 s and 2.61 p electrons, of which the p orbital along the axis of Vzz holds 1.11 electrons, and the two across it 0.75 each on average; Sb4's valence shell holds 1.88 s and 2.42 p electrons, of which the p orbital along the axis of Vzz holds 0.92 electrons, and the two across it 0.75 each on average. These counts move charge from anions to cations, so they compare only between sites with like neighbours, and to about 0.03 electron. In our tests such counts followed large changes of a gradient, but not always those of about 10%. In a few test crystals an s electron was worth about −19 mm/s of shift, and a p electron +1."]}, "run_times": {"this_property": ["r²SCAN+rVV10 single point with electric field gradients (36 atoms, 36 k-points): 43 s on 16 vCPUs (AMD EPYC).", "r²SCAN+rVV10 single point (36 atoms, 36 k-points): 83 s on 16 vCPUs (AMD EPYC).", "Together these used 34 vCPU-minutes."]}}